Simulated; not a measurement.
{"formula": "Ba2Mg4AgGe3", "space_group": "P-4m2", "property": "optical response and colour of a metal", "method": {"name": "r²SCAN", "program": "our DFT code", "known_error": "In our tests on 21 metals, its reflectance near 633 nm missed the measured one by 4 percentage points in the median, but by 19 to 28 in copper, TiN and AuAl₂, and in an earlier test by 38 in VN."}, "notes": ["The spectrum is that of independent particles, without local fields or spin–orbit coupling. The free electrons' damping isn't calculated, but taken as 0.1 eV. The transitions between bands are smeared by 0.1 eV, and their lifetimes, which would smooth peaks and dips, are left out.", "A reflectance is a flat surface's at normal incidence, and the colour is that of its mirror reflection in daylight. They and ε are means over polarisations. The film is free-standing and has that mean ε, and the sunlight is AM1.5G. The sphere is far smaller than the wavelength, and a value for a range is a mean over photon energy. The dip is the lowest clear local minimum from 390 to 750 nm, and its place is only rough.", "The lowest plasmon is taken as the first energy at which ε₁ rises through zero with an ε₂ under 2, or under 5 if that zero is sharp. The strongest peak of energy loss can lie far higher. Over 8 eV ε₁ often grazes zero, so the plasmon can be many eV wide, and another zero could have counted. Its energy hasn't been tested against measurement."], "values": {"unscreened_plasma_energy_of_free_electrons_eV": 3.05, "least_unscreened_plasma_energy_over_polarisations_eV": 1.36, "polarisation_of_plasmon_and_onset": "across c", "lowest_plasmon_eV": 11.37, "interband_onset_eV": null, "reflectance_percent": {"450 nm": 49, "550 nm": 40, "633 nm": 43, "650 nm": 43}, "permittivity_at_633_nm": {"ε1": 4.1, "ε2": 13}, "dip_in_reflectance": {"wavelength_nm": 580, "reflectance_percent": 38}, "interband_ε2": {"0.5 eV": 15, "0.75 eV": 12, "1 eV": 21, "1.25 eV": 22, "1.5 eV": 17, "2 eV": 13, "3 eV": 17, "5 eV": 4.8}, "colour_CIELAB": {"L*": 70, "a*": 4, "b*": -8, "C*": 9}, "sunlight_absorbed_by_an_opaque_piece_percent": 52, "daylight_through_a_10_nm_film_percent": 34, "width_of_hyperbolic_range_eV": 0.2, "absorption_of_a_small_sphere_in_water_um2_per_um3": {"400 to 700 nm": 13, "700 to 1350 nm": 6.3}, "mean_interband_ε2_from_800_to_2500_nm": 17}, "structure": {"cell": {"a": 4.776, "c": 11.002}, "sites": [["Ba", "2g", 0, 0.5, 0.2534], ["Mg", "1a", 0, 0, 0], ["Mg", "1b", 0.5, 0.5, 0], ["Mg", "2g", 0, 0.5, 0.6218], ["Ag", "1c", 0.5, 0.5, 0.5], ["Ge", "1d", 0, 0, 0.5], ["Ge", "2g", 0, 0.5, 0.8656]], "relaxed_in": "r²SCAN", "starting_structure": "a calculated one from the Alexandria database"}, "ground_state": {"method": "r²SCAN", "program": "our DFT code", "energy_above_hull_meV_per_atom": 50, "magnetic_order": "none"}, "repeats": [{"of": "a metal's optical spectrum", "report": ["Where the record gives no value, any figure that this repeat has for it isn't a value either.", "Optical spectrum by independent particles, in VASP with r²SCAN, on the structure that r²SCAN relaxed in our DFT code, without local fields or spin–orbit coupling. It takes from our DFT code what the highest bands add to ε₁. The free electrons' damping isn't calculated, but taken as 0.1 eV. VASP smears the transitions by 0.19 eV, against 0.1 in our DFT code, so more of the lowest ones' absorption can show at 0.5 eV. VASP's usual k-meshes left some of the spectrum's values unsettled, so they are all from a denser run.", "The free electrons' plasma energy is 2.92 eV (3.4 across c and 1.4 along c). The plasmon is given for light polarised across c, where the crystal conducts best. That polarisation's ε₁ first rises through zero at 0.82 eV, but with an ε₂ of 14 that is too damped to count as a plasmon. The lowest zero that is sharp, or has little loss, is the plasmon at 11.36 eV.", "The transitions between bands give a mean ε₂ of 16 at 0.5 eV, 19 at 1 eV, 13 at 2 eV, 18 at 3 eV and 4.9 at 5 eV. Up to 8 eV, it has peaks of 21 at 1.2 eV and 18 at 2.9 eV. For light polarised across c, their ε₂ is already over 1 at 0.3 eV, the lowest energy that is looked at, so no onset is given. A clear window, in which it stays under 1 just above the plasmon, is looked for only where the plasmon lies under 5 eV.", "At 633 nm (1.96 eV) the mean ε is 4.3 + 13i, which carries no surface plasmon at this wavelength, so that the quality −ε₁/ε₂ counts as 0, and a flat surface reflects 42%, as a mean over polarisations. By axis it reflects 40% across c and 45% along c, a contrast of 5 points.", "It reflects 47% at 450 nm, 39% at 550 nm and 43% at 650 nm, with a dip to 39% at 564 nm. In daylight that is a lightness L* of 70, with a* = 4 (red is positive and green negative) and b* = −7 (yellow is positive and blue negative), for a chroma of 8.", "An opaque piece absorbs 53% of sunlight (AM1.5G), and a free film 10 nm thick, with its ε averaged over directions, would pass 34% of daylight.", "A sphere of it in water, far smaller than the wavelength, has a cross-section for absorption, in μm² for each μm³, of 13 from 400 to 700 nm and 6.3 from 700 to 1350 nm, as means over photon energy. It has no strong, clear peak between 0.5 and 5 eV, but rises to 110 by 5 eV. The sphere's plasmon needs ε₁ near −3.5 and a small ε₂.", "From 800 to 2500 nm the transitions between bands give a mean ε₂ of 17. Within that range their ε₂ is 16 at 0.5 eV, 14 at 0.75 eV, 19 at 1 eV, 21 at 1.25 eV and 18 at 1.5 eV.", "From 0.33 eV to 0.50 eV it is hyperbolic: ε₁ is negative for one polarisation and positive for another, and in both larger in size than ε₂. The loss matters least at 0.38 eV, where ε is −57 + 43i across c and 18 + 13i along c. Its lower end is set by the positive ε₁, and just beyond it ε is 14 + 15i along c. Its upper end is set by the negative ε₁, and just beyond it ε is −26 + 27i across c.", "These values are from the mean of the spectra on several k-meshes, whose plasma energies are 2.9, 2.9 and 2.9 eV."]}], "notes_on_the_results": {"notes": ["The free electrons' plasma energy is 3.05 eV (3.6 across c and 1.4 along c). The plasmon is given for light polarised across c, where the crystal conducts best. That polarisation's ε₁ first rises through zero at 0.82 eV, but with an ε₂ of 13 that is too damped to count as a plasmon. The lowest zero that is sharp, or has little loss, is the plasmon at 11.37 eV.", "Up to 8 eV, the mean ε₂ of the transitions between bands has local peaks of 22 at 1.2 eV and 19 at 2.8 eV. For light polarised across c, the ε₂ of the transitions between bands is already over 1 at 0.3 eV, the lowest energy that is looked at, so no onset is given. A clear window, in which it stays under 1 just above the plasmon, is looked for only where the plasmon lies under 5 eV.", "At 633 nm, depending on the polarisation, it reflects 41% across c and 47% along c, a contrast of 6 points.", "The absorption of a small sphere of it in water has no strong, clear peak between 0.5 and 5 eV, but rises to 113 μm² per μm³ by 5 eV. The sphere's plasmon needs ε₁ near −3.5 and a small ε₂.", "From 0.31 eV to 0.51 eV the crystal is hyperbolic: ε₁ is negative for one polarisation and positive for another, and in both larger in size than ε₂. The loss matters least at 0.37 eV, where ε is −63 + 38i across c and 19 + 12i along c. Its lower end is set by the positive ε₁, and just beyond it ε is 12 + 13i along c. Its upper end is set by the negative ε₁, and just beyond it ε is −25 + 26i across c."]}, "run_times": {"this_property": ["Our DFT code, r²SCAN single point with independent-particle optics (10 atoms, 256 k-points, 128-point k-mesh for the optics, 141 bands, k·p interpolation between the k-points): 1.9 min on 4 vCPUs (AMD EPYC)."]}}